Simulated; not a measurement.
{"formula": "RbThSe2F", "space_group": "P2_1/m", "property": "barrier to an ion's migration", "of": {"ion": "Rb", "charge": 1, "mechanism": "vacancy", "path": "the easiest"}, "method": {"name": "r²SCAN+rVV10 in a supercell, on paths from nudged elastic bands in the learned potential PET-MAD", "program": "The DFT code, with UPET 0.3.1 and ASE 3.30 for the paths", "known_error": ""}, "notes": ["The barrier is the least energy, above the lowest form of one isolated vacancy, at which the hops that were found join into an endless path. The energy to make the vacancy, its binding to other defects, and zero-point motion are left out.", "The supercell has 60 atoms and repeats every 10.3 Å, with the crystal's lattice held. The vacancy is made by removing Rb⁺, against a uniform background charge, so no polaron goes with it.", "The potential's own figures and the size corrections come from structures that the learned potential PET-MAD relaxed and DFT didn't. The potential was trained on r²SCAN, and has no notion of charge.", "Each energy has its own size correction, for the strain between the defect and its periodic copies, which the potential finds in a cell of 240 atoms.", "The search follows a limited number of forms and hops, and can miss a lower path.", "Fixed settings of the search for hops, unless a run says otherwise: BFGS relaxes the defect's forms to 0.015 eV/Å or for 150 steps, whichever comes first. Each hop is first relaxed halfway along, in up to 5 of the roomiest ways past the atoms in between. Only hops that may bear on a barrier, and a few more, get a band, by one of those ways. Another way gets one only if its middle lies below that band's top, so a lower way can be missed. A band starts with 5 to 9 images between its ends, and has springs of 1 eV/Å² and the improved tangent. FIRE moves it to 0.3 eV/Å or for 25 steps, and then, with its top image climbing and looser limits for the others, to 0.04 eV/Å or for 80 steps. A band that passes a resting place is split there. A top image that hasn't settled is then moved on its own, by BFGS. A hop is given up if its ends relax to other places, if over 0.12 eV/Å is left on its top image, or if an atom jumps over 2.2 Å between images. In a larger cell BFGS relaxes each form and saddle to 0.01 eV/Å or for 110 steps, with a saddle kept from moving along its unstable mode, or along its band if none is found. It counts as lost there if its fastest atom's distance to one of its 4 nearest neighbours changes by over 0.3 Å. Any band still running 120 minutes into the search is stopped, and so is any relaxation at 180 minutes.", "Fixed settings of the denser bands in PET-MAD: up to 12 hops that still have no saddle, and may decide the easiest path or the barrier that was asked for, get such bands from two starts, and keep the lower. Those have 7 to 35 images between their ends, whatever number the run has set, and springs of 5 eV/Å². FIRE moves them whole for up to 250 steps, and only then do their top images climb, by BFGS. They are given up 220 minutes into the search, and in this potential the search's other two limits on time are 180 minutes longer than usual.", "Fixed settings of DFT's correction of a hop: it takes up to 10 quasi-Newton steps, which start from the potential's force constants and move no atom over 0.2 Å. They end once the next is predicted to change the energy by under 0.02 eV, or 0.06 after the last that is allowed, and that change is added. A saddle whose first forces reach 0.15 eV/Å (rms) is also tested by a step off it, if any step is left.", "The values leave out spin–orbit coupling.", "The remaining notes are on the crystal's structure and ground state.", "The gap in r²SCAN+rVV10 is typically 20 to 30% too narrow, by our tests."], "caution": "Some of these results are doubtful; see the notes after them.", "values": {"barrier_eV": 0.84, "path_crosses_the_crystal": "along b", "hops_calculated_in_DFT": [{"between": "two Rb sites", "length_Å": 4.33, "direction": "along b", "saddle_above_the_lowest_form_eV": 0.84}], "neighbours_of_the_moving_ion": {"at_the_limiting_saddle": "1 F at 2.53 Å and 2 Se at 3.04 to 3.12 Å", "nearest_other_atom_there": "Se at 3.62 Å", "nearest_F_there_had_they_not_moved": "2.35 Å", "nearest_F_when_it_is_on_its_lattice_site": "2 at 2.77 Å"}, "size_correction_in_the_barrier_eV": -0.06, "by_the_learned_potential_alone": {"barrier_eV": 0.92, "energies_along_the_limiting_hop_without_size_correction_eV": [0.0, 0.16, 0.54, 0.88, 0.98, 0.86, 0.48, 0.14, 0.0], "limiting_hop_bows_by_Å": 0.6}}, "structure": {"cell": {"a": 7.89, "b": 4.332, "c": 9.403, "beta": 107.57}, "sites": [["Rb", "2e", 0.2068, 0.25, 0.3034], ["Th", "2e", 0.3086, 0.25, 0.8155], ["Se", "2e", 0.6803, 0.25, 0.3816], ["Se", "2e", 0.6977, 0.25, 0.9685], ["F", "2e", 0.0221, 0.25, 0.7573]], "relaxed_in": "r²SCAN+rVV10", "starting_structure": "a calculated one from the Alexandria database"}, "ground_state": {"method": "r²SCAN+rVV10", "program": "dft", "energy_above_hull_meV_per_atom": 38, "magnetic_order": "none"}, "notes_on_the_results": {"notes": ["For the vacancy, DFT's energy is that of a structure which the potential relaxed and DFT didn't, since DFT's forces on it were already small.", "On the potential's vacancy and saddle, r²SCAN+rVV10 found forces of 0.08 eV/Å (rms). Relaxing the saddle in r²SCAN+rVV10 moved atoms by up to 0.07 Å. That took 1 step for the saddle.", "Of 4 candidate hops, the potential has a finished band for each. With no correction for the cell's size, it has the limiting hop's top at 0.98 eV. The lowest hops that this calculation left to the potential are one of 5.43 Å, with its top at 1.34 eV; one of 6.02 Å, at 1.65 eV; one of 6.05 Å, at 1.72 eV.", "By the potential alone, on structures that it relaxed and with its size corrections, joining hops into one network in the ab plane takes 0.46 eV more than its own easiest path. The search tries no hop longer than 6.3 Å, and that network's highest hop is nearly that long, so it may have missed a lower path.", "Joining hops into one network in all three directions takes 1.41 eV, by a calculation that rests partly on structures which only the potential relaxed. The search tries no hop longer than 6.3 Å, and the 1.41 eV hop is nearly that long, so it may have missed a lower path.", "To the potential this lattice is squeezed, with a mean pressure of 0.8 GPa, which can shift its own values.", "In the supercell the potential has 0.98 eV for the saddle that limits its own easiest path, and on the same structures, with no atom moved, a second potential, PET-OMat, has 0.82 eV."]}, "run_times": {"this_property": ["The learned potential PET-MAD, relaxations and nudged elastic bands for a vacancy's hops, then single points of the smaller cell in PET-OMat (59 atoms, at least 4 paths, minima and saddles relaxed again with 239 atoms): 3.2 min on 16 vCPUs (AMD EPYC).", "The learned potential PET-MAD, finite-difference Hessian to precondition DFT's steps, 2 runs (59 atoms): 42 to 50 s each on 4 vCPUs (AMD EPYC).", "r²SCAN+rVV10 single point, 3 runs (59 atoms, 1 k-point, charged cell): 59 to 69 s each on 4 vCPUs (Intel Xeon), summing to 3.3 min.", "Together these used 70 vCPU-minutes."]}}